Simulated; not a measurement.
{"formula": "Co3Al4", "space_group": "R-3m", "property": "magnetocrystalline anisotropy and orbital moments", "method": {"name": "r²SCAN with spin–orbit coupling, in the projected form, by second variation, summed by tetrahedra, without the spins' canting", "program": "dft", "known_error": "On 20 ferromagnetic metals in our tests, given their measured structures and orders, it had the measured easy direction for 16 and the anisotropy constant within a factor of two for 10, but another order can reverse its sign. r²SCAN has no unique form for spins that can tilt. On 60 random magnets with small cells, in the DFT code but with smearing, older PAW data and coarser k-meshes, the spin–orbit part in its multicollinear form, which we trust less, differed from the projected form's by a median of 21%, and had the other sign for 6."}, "notes": ["The anisotropy is for 0 K, and includes the dipolar energy. We haven't tested the orbital moments against measurements.", "The remaining notes are on the crystal's structure and ground state.", "r²SCAN puts the magnetic metals Cr, Fe and Co too low in energy beside many of their compounds, so one that has been made can seem unstable, most of all where that element is among its competing phases."], "caution": "The crystal's structure or ground state is in some doubt; see the notes after the results.", "structure": {"cell": {"a": 4.003, "c": 19.221}, "sites": [["Co", "3a", 0, 0, 0], ["Co", "6c", 0, 0, 0.2546], ["Al", "6c", 0, 0, 0.1285], ["Al", "6c", 0, 0, 0.3805]], "relaxed_in": "r²SCAN", "starting_structure": "a calculated one from the Alexandria database"}, "values": {"anisotropy_constant_MJ_per_m3": 0.049, "anisotropy_energy_meV_per_magnetic_atom": 0.014, "easy_axis": "[0.50 1 −0.02]", "hard_axis": "[124]", "direction_is_clear_of_the_k_point_error": true, "orbital_moments_μB": {"spins along [0.50 1 −0.02]": {"Co1": 0.013, "Co2": 0.033}, "spins along a": {"Co1": 0.014, "Co2": 0.031}}}, "ground_state": {"method": "r²SCAN", "program": "dft", "energy_above_hull_meV_per_atom": 99, "magnetic_order": "antiferromagnetic", "kind_of_order_is_decided_in_this_method": false}, "notes_on_the_results": {"notes": ["In the calculated order, spins are opposed in 2/3 of the Co2–Co2 pairs at 3.81 Å and in 2/3 at 4.00 Å. An element's sites are numbered as they come in the structure. The real crystal's pattern can be another.", "Spin–orbit coupling is added to the collinear state by second variation. In r²SCAN the spin moments within atomic spheres are Co1 ±0.21, Co2 ±0.59 μB.", "The easiest direction is [0.50 1 −0.02]. Spins along a cost 0.0135 meV per magnetic atom more, and along [124], the hardest, 0.0467. The barrier between the first two is K = 0.049 MJ/m³, to within about 0.020 from the k-points and how they are summed. The order has less symmetry than the crystal, and this is for the domain whose spins are reversed by the shortest step along [110] and kept by that along a.", "In meV per magnetic atom, the energy along a less that along [0.50 1 −0.02] is made of +0.0186 from spin–orbit coupling in second variation with smearing, −0.0053 from removing the smearing and +0.0002 from the dipolar fields between the atoms (without a sample's shape). Half the change in each element's spin–orbit energy is Co +0.0184, Al −0.0002. That splits what two elements cause together equally between them, and would add up to the first part if second order were exact.", "Orbital moments are means over a site's atoms, projected on orthogonalised (Löwdin) atomic orbitals, in second variation, and positive where parallel to the atom's spin.", "The dipolar part is summed over the spin density of the run without spin–orbit coupling. It leaves out each atom's field on itself, taking an atom to be all the points that lie nearest to it. With touching spheres as the atoms, it would be +0.0000 meV per magnetic atom, in place of +0.0002.", "In its projected form, r²SCAN sees the spin density only along the direction that is being tested, so a tilt of the spins away from that direction has no exchange field. Symmetry lets the spins cant when they lie along some of these directions. The projected form leaves out the energy of that canting, which can exceed the whole anisotropy, and reverse its sign.", "The finest k-mesh has 2,016 points. The directions' energies are summed on it by tetrahedra, which have no smearing but converge more slowly with the k-mesh. The density, the spin and orbital moments and the elements' shares have a Gaussian smearing of 0.1 eV. The PAW data and the cutoff, of 561 eV, are the defaults of the DFT code.", "The remaining notes are on the crystal's structure and ground state.", "The magnetic order is undecided, since the lowest states are too close to rank with confidence. DFT often gives a metal weak moments that the real one lacks, so this one's may not be real."]}, "run_times": {"this_property": ["r²SCAN single point (14 atoms, 252 k-points, spin-polarised): 15 s on 8 vCPUs (Intel Xeon).", "NumPy and SciPy, dipolar sum over the spin density: 3 s on 8 vCPUs (Intel Xeon).", "r²SCAN single point with force-theorem magnetic anisotropy, continued from the converged state (14 atoms, 252 k-points, 2,016-point k-mesh for the non-self-consistent bands, spin-polarised): 3.0 min on 8 vCPUs (Intel Xeon).", "Together these used 26 vCPU-minutes."]}}